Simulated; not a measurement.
{"formula": "SiSeS", "space_group": "P2_1/c", "property": "lattice thermal conductivity", "of": {"temperature_K": 600}, "method": {"name": "the phonons' Boltzmann equation with three-phonon, four-phonon and isotope scattering, and wave-like tunnelling between branches, on forces from r²SCAN+rVV10", "program": "The DFT code, phono3py 4.13 and FourPhonon 1.3, with our own scripts for the force constants", "known_error": "In our test of r²SCAN+rVV10 near 300 K on 14 crystals of layers or chains, and none of molecules, it was typically a factor of 1.4 from the measured value, and mostly too high."}, "notes": ["Se and S are ordered here on sites with like surroundings, over which a real sample may mix them at random. The conductivity is the ordered model's. Scattering by disorder is left out, so the disordered alloy's may be several times lower, above all where it mixes unlike masses.", "The conductivity is a mean over directions, for the perfect lattice as it is at 0 K, whether or not that survives to this temperature.", "The force constants were fitted to the forces in 118 randomly displaced supercells, with Born charges found by perturbation theory with r²SCAN.", "Across weak bonds the value is the least sure: in three layered crystals, other random supercells moved it by 11 to 24%, and the ratio of the best direction to the worst by up to 37%.", "The strongest bonds set the cubic forces' share, which says little of a loosely held atom.", "The carriers' medians are weighted by the heat that each mode carries, and that of the free path needn't be the product of the other two. These medians follow whichever modes still carry the heat, so more scattering can raise them.", "The carriers' speed along a direction is only its part that way, and the figures that name no direction are of the mean.", "Branches are counted from the lowest at each wavevector.", "The phonons' mesh has 891 wavevectors, and a listed mode's share of the heat is that of all its equivalent wavevectors together. The modes nearest Γ also stand for the longer waves that the mesh misses, so their shares, and those of the lowest frequencies, depend on the mesh. The four-phonon rates are sampled at random, so the lifetime and share of a mode that is scattered mostly that way can be far off.", "Tunnelling between branches is in the conductivity, and is left out of the shares of the heat and of the medians.", "The grains' walls are taken to scatter every phonon. The values by axis within one grain have the bulk crystal's tunnelling.", "Wavevectors q are in the reciprocal axes of the conventional cell.", "The remaining notes are on the crystal's structure and ground state.", "The gap in r²SCAN+rVV10 is typically 20 to 30% too narrow, by our tests."], "structure": {"cell": {"a": 6.657, "b": 7.685, "c": 6.173, "beta": 108.12}, "sites": [["Si", "4e", 0.1267, 0.1316, 0.1242], ["Se", "4e", 0.2684, 0.129, 0.5122], ["S", "4e", 0.2099, 0.6148, 0.5143]], "relaxed_in": "r²SCAN+rVV10", "starting_structure": "a calculated one, made by putting other elements into a structure from the Materials Project or the Crystallography Open Database and relaxing it with the learned potential PET-OMat"}, "values": {"conductivity_W_per_m_K": 1.5, "conductivity_by_axis_W_per_m_K": {"a": 0.62, "b": 1.4, "c": 2.8}, "principal_conductivities_W_per_m_K": [0.44, 1.4, 2.8], "isotopically_pure_conductivity_W_per_m_K": 1.6, "conductivity_in_100_nm_grains_W_per_m_K": 1.3, "conductivity_by_axis_within_one_100_nm_grain_W_per_m_K": {"a": 0.52, "b": 1.3, "c": 2.3}, "frequency_below_which_heat_is_carried_in_100_nm_grains_cm-1": {"50%": 50, "90%": 373}, "percent_of_heat_by_the_lowest_three_branches_in_100_nm_grains": 57, "lattice_thermal_diffusivity_mm2_per_s": 0.98, "isochoric_heat_capacity_MJ_per_m3_K": 1.58, "heat_carriers": {"median_free_path_nm": 8.8, "median_speed_km_per_s": 1.9, "median_lifetime_ps": 4.6, "percent_of_heat_capacity_that_carries_half_the_heat": 2.6}, "heat_carriers_along_the_best_direction": {"median_speed_km_per_s": 1.8, "median_lifetime_ps": 4.9, "percent_of_heat_capacity_that_carries_half_the_heat": 1.6}, "heat_carriers_along_the_worst_direction": {"median_speed_km_per_s": 1.2, "median_lifetime_ps": 7.5, "percent_of_heat_capacity_that_carries_half_the_heat": 0.41}, "frequency_below_which_heat_is_carried_cm-1": {"50%": 44, "90%": 197}, "percent_of_heat_by_frequency_cm-1": {"0 to 50": 57, "50 to 100": 17, "100 to 150": 8, "150 to 200": 9, "200 to 250": 1, "250 to 300": 0, "300 to 350": 0, "350 to 400": 3, "400 to 450": 2, "over 450": 4}, "percent_of_heat_by_branch": {"1": 21, "2": 19, "3": 22, "4": 2, "5": 1, "6": 2, "7 to 36": 33}, "modes_that_carry_the_most_heat": [{"branch": 3, "at": "q = (1/9, 0, −1/11)", "equivalent_wavevectors": 2, "frequency_cm-1": 23, "speed_km_per_s": 4.5, "lifetime_ps": 29, "percent_of_heat": 2.5}, {"branch": 3, "at": "q = (0, 0, 1/11)", "equivalent_wavevectors": 2, "frequency_cm-1": 24, "speed_km_per_s": 4.6, "lifetime_ps": 26, "percent_of_heat": 2.2}, {"branch": 3, "at": "q = (0, 1/9, 1/11)", "equivalent_wavevectors": 4, "frequency_cm-1": 29, "speed_km_per_s": 4.2, "lifetime_ps": 12, "percent_of_heat": 1.5}, {"branch": 1, "at": "q = (1/9, 1/9, 0)", "equivalent_wavevectors": 4, "frequency_cm-1": 10, "speed_km_per_s": 2.6, "lifetime_ps": 28, "percent_of_heat": 1.3}, {"branch": 2, "at": "q = (0, 0, 1/11)", "equivalent_wavevectors": 2, "frequency_cm-1": 12, "speed_km_per_s": 2.6, "lifetime_ps": 37, "percent_of_heat": 1.0}, {"branch": 3, "at": "q = (1/9, 1/9, −1/11)", "equivalent_wavevectors": 4, "frequency_cm-1": 30, "speed_km_per_s": 4.0, "lifetime_ps": 9.0, "percent_of_heat": 1.0}, {"branch": 2, "at": "q = (0, 1/9, 1/11)", "equivalent_wavevectors": 4, "frequency_cm-1": 16, "speed_km_per_s": 2.4, "lifetime_ps": 24, "percent_of_heat": 0.9}, {"branch": 3, "at": "q = (0, 1/9, 0)", "equivalent_wavevectors": 2, "frequency_cm-1": 14, "speed_km_per_s": 2.9, "lifetime_ps": 29, "percent_of_heat": 0.9}], "heat_capacity_weighted_anharmonic_linewidth_percent_of_frequency": 2.4, "cubic_forces_at_classical_thermal_displacements_percent_of_harmonic": 22, "four_phonon_percent_of_heat_carrying_phonons_scattering": 25, "tunnelling_percent_of_conductivity": 8}, "ground_state": {"method": "r²SCAN+rVV10", "program": "dft", "energy_above_hull_meV_per_atom": 5, "magnetic_order": "none"}, "notes_on_the_results": {"notes": ["The direction of the lowest principal value lies 2° from the normal to b and c.", "The conductivity would be 36% higher without four-phonon scattering, and 2% lower in the relaxation-time approximation.", "Our own correction for the longest sound waves, which phono3py's mesh samples poorly, gives 7% of the conductivity.", "Tunnelling isn't calculated again for the mean values without four-phonon scattering, with one isotope of each element and in grains, but is held at 0.13 W/(m K).", "By the fitted force constants, the lowest optical mode at Γ is 59 cm⁻¹, with 83% of its kinetic energy on Se; and the lowest mode of the waves that double the cell, at q = (1/2, 0, 0), is 24 cm⁻¹, moving the atoms mostly along b, with 58% of its kinetic energy on Se, 22% on S and 20% on Si. Under 40 cm⁻¹ the fit can be off by tens of cm⁻¹, and can hide a weak instability.", "A separate calculation of its harmonic spectrum, by frozen waves, found no imaginary mode at its own wavevectors."]}, "run_times": {"this_property": ["Drawing of randomly displaced supercells: 1 s on 4 vCPUs (Intel Xeon).", "r²SCAN+rVV10 single point, 122 runs: from 7 s (36 atoms, 2×2×2 k-mesh) to 39 s (60 atoms, 18 k-points) on 16 vCPUs, summing to 30 min.", "r²SCAN DFPT permittivity and Born charges with their ground state (12 atoms, 36 k-points, further k-points of its own for the field's response): 16 s on 16 vCPUs (AMD EPYC).", "phono3py and FourPhonon, phonon Boltzmann transport with three-phonon scattering and randomly sampled four-phonon processes, after a fit of force constants to given forces (12 atoms, 891 three-phonon q-points): 5.9 min on 16 vCPUs (AMD EPYC).", "Together these used 9.7 vCPU-hours."]}}